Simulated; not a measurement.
{"formula": "MnIrS3", "space_group": "R-3", "property": "lattice thermal conductivity", "of": {"temperature_K": 600}, "method": {"name": "the phonons' Boltzmann equation with three-phonon, four-phonon and isotope scattering but none by electrons or spins, and wave-like tunnelling between branches, on forces from r²SCAN", "program": "The DFT code, phono3py 4.13 and FourPhonon 1.3, with our own scripts for the force constants", "known_error": "In our test on six metals, against the lattice's part in published calculations that have the electrons' scattering, three came within 15% and three were about 2 to 4 times too high, and four carbides and nitrides that we checked for their high values were 4 to 9 times too high."}, "notes": ["The crystal is taken as perfectly ordered, and any mixing of its elements on one kind of site, as in a solid solution, would usually lower the conductivity, and greatly if their masses differ widely.", "The conductivity is a mean over directions, for the perfect lattice as it is at 0 K, whether or not that survives to this temperature.", "The force constants were fitted to the forces in 142 randomly displaced supercells, without the long-range forces of Born charges, which need a gap.", "The forces are those of the ferromagnetic state that was calculated, at 0 K. Heat that the spins carry is left out, and so is their scattering of phonons. That scattering would lower the lattice's part, above all where the spins are disordered.", "In r²SCAN the crystal has no gap, or one of under 0.1 eV. Heat that electrons carry, which is most of a good metal's, is left out, and so is their scattering of phonons. In our test, InAs, InSb and black phosphorus, whose calculated gaps are under 0.1 eV, came within 13% of their measured conductivities. Cu, TiC and θ-TaN came within 15% of the lattice's part in published calculations that have that scattering, but W was 4 times as high. Al was about 2 to 3.5 times as high as published even without it. TiN, HfN, TaC and NbC, which were checked for their high values, were 4 to 9 times as high as published lattice parts.", "The strongest bonds set the cubic forces' share, which says little of a loosely held atom.", "The carriers' medians are weighted by the heat that each mode carries, and that of the free path needn't be the product of the other two. These medians follow whichever modes still carry the heat, so more scattering can raise them.", "Branches are counted from the lowest at each wavevector.", "The phonons' mesh has 1,089 wavevectors, and a listed mode's share of the heat is that of all its equivalent wavevectors together. The modes nearest Γ also stand for the longer waves that the mesh misses, so their shares, and those of the lowest frequencies, depend on the mesh.", "Tunnelling between branches is in the conductivity, and is left out of the shares of the heat and of the medians.", "The heat capacity and the diffusivity too are the vibrations' alone.", "The supercells' electrons are smeared by 0.2 eV, which weakens any anomaly that comes from the Fermi surface.", "Wavevectors q are in the reciprocal axes of the conventional cell.", "The values leave out spin–orbit coupling.", "The remaining notes are on the crystal's structure and ground state.", "Without a U, r²SCAN can turn an insulating sulfide or selenide with moments into a metal, as r²SCAN did GaV₄S₈ in our tests, though most such metals had no gap in HSE06 either.", "r²SCAN can give a metal moments that are too large, or that the real one lacks, and can choose the wrong order."], "caution": "Some of these results are doubtful; see the notes after them.", "structure": {"cell": {"a": 6.134, "c": 16.032}, "sites": [["Mn", "6c", 0, 0, 0.1453], ["Ir", "6c", 0, 0, 0.3436], ["S", "18f", 0.0152, 0.3135, 0.2523]], "relaxed_in": "r²SCAN", "starting_structure": "a calculated one from the Alexandria database"}, "values": {"conductivity_W_per_m_K": 3.3, "conductivity_by_axis_W_per_m_K": {"a": 3.8, "b": 3.8, "c": 2.3}, "isotopically_pure_conductivity_W_per_m_K": 3.3, "conductivity_in_100_nm_grains_W_per_m_K": 2.2, "conductivity_by_axis_within_one_100_nm_grain_W_per_m_K": {"a": 2.5, "b": 2.5, "c": 1.5}, "frequency_below_which_heat_is_carried_in_100_nm_grains_cm-1": {"50%": 58, "90%": 142}, "percent_of_heat_by_the_lowest_three_branches_in_100_nm_grains": 79, "lattice_thermal_diffusivity_mm2_per_s": 1.4, "isochoric_heat_capacity_MJ_per_m3_K": 2.31, "heat_carriers": {"median_free_path_nm": 35, "median_speed_km_per_s": 2.4, "median_lifetime_ps": 12, "percent_of_heat_capacity_that_carries_half_the_heat": 0.59}, "frequency_below_which_heat_is_carried_cm-1": {"50%": 47, "90%": 123}, "percent_of_heat_by_frequency_cm-1": {"0 to 20": 7, "20 to 40": 33, "40 to 60": 27, "60 to 80": 15, "80 to 100": 4, "100 to 120": 3, "120 to 140": 3, "140 to 160": 3, "over 160": 4}, "percent_of_heat_by_branch": {"1": 25, "2": 32, "3": 29, "4": 2, "5": 1, "6": 1, "7 to 30": 10}, "modes_that_carry_the_most_heat": [{"branch": 3, "at": "q = (1/11, 0, 0)", "equivalent_wavevectors": 6, "frequency_cm-1": 30, "speed_km_per_s": 5.1, "lifetime_ps": 54, "percent_of_heat": 9.5}, {"branch": 2, "at": "q = (1/11, 0, 0)", "equivalent_wavevectors": 6, "frequency_cm-1": 17, "speed_km_per_s": 3.0, "lifetime_ps": 62, "percent_of_heat": 3.9}, {"branch": 1, "at": "q = (0, 1/11, 1/3)", "equivalent_wavevectors": 6, "frequency_cm-1": 21, "speed_km_per_s": 2.3, "lifetime_ps": 80, "percent_of_heat": 3.1}, {"branch": 3, "at": "q = (0, 0, 1/3)", "equivalent_wavevectors": 2, "frequency_cm-1": 29, "speed_km_per_s": 4.0, "lifetime_ps": 54, "percent_of_heat": 2.8}, {"branch": 2, "at": "q = (1/11, 1/11, 0)", "equivalent_wavevectors": 6, "frequency_cm-1": 28, "speed_km_per_s": 2.9, "lifetime_ps": 54, "percent_of_heat": 2.5}, {"branch": 3, "at": "q = (1/11, 0, 1/3)", "equivalent_wavevectors": 6, "frequency_cm-1": 42, "speed_km_per_s": 4.5, "lifetime_ps": 17, "percent_of_heat": 2.4}, {"branch": 2, "at": "q = (0, 1/11, 1/3)", "equivalent_wavevectors": 6, "frequency_cm-1": 25, "speed_km_per_s": 2.9, "lifetime_ps": 37, "percent_of_heat": 2.3}, {"branch": 3, "at": "q = (1/11, 1/11, 0)", "equivalent_wavevectors": 6, "frequency_cm-1": 50, "speed_km_per_s": 4.7, "lifetime_ps": 18, "percent_of_heat": 2.2}], "heat_capacity_weighted_anharmonic_linewidth_percent_of_frequency": 2.6, "cubic_forces_at_classical_thermal_displacements_percent_of_harmonic": 22, "four_phonon_percent_of_heat_carrying_phonons_scattering": 7, "tunnelling_percent_of_conductivity": 6}, "ground_state": {"method": "r²SCAN", "program": "dft", "energy_above_hull_meV_per_atom": 106, "magnetic_order": "ferromagnetic"}, "notes_on_the_results": {"notes": ["Its phonons live so long that scattering by electrons, which is left out, may well dominate. So the conductivity may be several times too high, and fall too fast with temperature.", "The conductivity would be 7% higher without four-phonon scattering, and unchanged in the relaxation-time approximation.", "Our own correction for the longest sound waves, which phono3py's mesh samples poorly, gives 12% of the conductivity.", "The grains' walls are taken to scatter every phonon. The conductivity in grains includes 0.20 W/(m K) of tunnelling, which was calculated again with the walls' scattering added to the modes' widths. The values by axis within one grain include tunnelling.", "Tunnelling isn't calculated again for the mean values without four-phonon scattering and with one isotope of each element, but is held at 0.20 W/(m K).", "By the fitted force constants, the lowest optical mode at Γ is 116 cm⁻¹, moving the atoms mostly along c, with 88% of its kinetic energy on Ir; and the lowest mode of the waves that double the cell, at q = (0, 0, 3/2), is 59 cm⁻¹, moving the atoms mostly perpendicular to c, with 76% of its kinetic energy on Ir and 21% on S. A mode can be low because its atoms are heavy, so these shares needn't show which atom is held most loosely.", "A separate calculation of its harmonic spectrum, by frozen waves, found no imaginary mode at its own wavevectors.", "The remaining notes are on the crystal's structure and ground state.", "The Mn ions lie on a symmetry axis and, by a rough count from the net moment, may have their d level partly filled, and no run started from a Jahn–Teller distortion that alternates from ion to ion. So r²SCAN could have missed a gap that needs such a distortion, or an order of the orbitals or charges."]}, "run_times": {"this_property": ["Drawing of randomly displaced supercells: 1 s on 4 vCPUs (Intel Xeon).", "r²SCAN single point, 146 runs (spin-polarised): from 13 s (30 atoms, 32 k-points) to 3.2 min (50 atoms, 72 k-points) on 16 vCPUs, summing to 1.8 h.", "phono3py and FourPhonon, phonon Boltzmann transport with three-phonon scattering and randomly sampled four-phonon processes, after a fit of force constants to given forces (10 atoms, 1,089 three-phonon q-points): 3.1 min on 16 vCPUs (Intel Xeon).", "Together these used 30 vCPU-hours."]}}